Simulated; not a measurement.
{"formula": "NiRhPtSn", "space_group": "F-43m", "property": "orbital make-up of the electronic states", "method": {"name": "r²SCAN, with Löwdin's projections of the states", "program": "our DFT code", "known_error": "In our tests on 61 crystals, our DFT code and VASP agreed within 0.05 eV on a centre and 1 point on a share nine times in ten, but another choice of orbitals often changes a share by 10 to 60% of itself, and typically moves a centre by 0.1 eV, or by 0.3 for an early metal's d and 0.7 for a metal's p."}, "notes": ["Our DFT code projects the states on free atoms' orbitals, made orthogonal by Löwdin's method, and our own script averages over energy, so counts and shares are approximate.", "A shell's centre is the mean energy of the middle 80% of its filled states, over all its element's atoms, and its marks are the means around their 10% and 90% points. Its count includes its share of the bonds, so a formally empty shell has one too.", "Energies are from the Fermi level, and states are counted down to −12 eV, or −17 for Sn 5s and Sn 5p. A shell may have gaps between its marks, so its centre is a mean and needn't be a level. Weight in a distant band can pull a mark far out, and the centre too.", "Densities of states are of both spins, and are converged to about 5%, except beside narrow peaks and in dips. Those at the Fermi level are averaged over about 0.1 eV, so beside a steep edge they take in its tail.", "The rest of the states lies in shells that aren't named, such as most elements' outer s, or in no orbital, as between the atoms. Most metals' empty p shells aren't projected on, so their neighbours' counts and shares take in part of that weight.", "These states are calculated without spin–orbit coupling, which would split Pt 5d and Sn 5p.", "The remaining notes are on the crystal's structure and ground state.", "r²SCAN can give a metal moments that are too large, or that the real one lacks, and can choose the wrong order."], "caution": "The crystal's structure or ground state is in some doubt; see the notes after the results.", "structure": {"cell": {"a": 6.198}, "sites": [["Ni", "4a", 0, 0, 0], ["Rh", "4c", 0.25, 0.25, 0.25], ["Pt", "4d", 0.75, 0.75, 0.75], ["Sn", "4b", 0.5, 0.5, 0.5]], "relaxed_in": "r²SCAN", "starting_structure": "a calculated one from the Alexandria database"}, "values": {"filled_shells": {"Ni 3d": {"electrons_per_atom": 8.9, "centre_eV": -1.35, "lower_mark_eV": -3.5, "upper_mark_eV": -0.4}, "Rh 4d": {"electrons_per_atom": 8.5, "centre_eV": -2.57, "lower_mark_eV": -5.1, "upper_mark_eV": -0.6}, "Pt 5d": {"electrons_per_atom": 9.1, "centre_eV": -3.92, "lower_mark_eV": -5.7, "upper_mark_eV": -1.4}, "Sn 5s": {"electrons_per_atom": 1.3, "centre_eV": -9.0, "lower_mark_eV": -10.4, "upper_mark_eV": -3.8}, "Sn 5p": {"electrons_per_atom": 2.7, "centre_eV": -4.79, "lower_mark_eV": -6.8, "upper_mark_eV": -1.8}}, "states_at_the_fermi_level_per_eV_per_atom": 0.8, "mean_states_per_eV_per_atom_in_ranges_from_the_fermi_level": {"−1.5 to 0 eV": 1.52, "−0.3 to 0 eV": 0.99, "0 to 0.3 eV": 0.68, "0 to 1.5 eV": 0.48}, "shares_at_the_fermi_level_percent": {"Ni 3d": 50, "Rh 4d": 24, "Pt 5d": 11, "Sn 5p": 8, "Sn 5s": 1, "the rest": 6}, "states_at_the_fermi_level_per_eV_per_atom_of_its_element": {"Ni 3d": 1.61, "Rh 4d": 0.78, "Pt 5d": 0.36, "Sn 5s": 0.016, "Sn 5p": 0.25}}, "ground_state": {"method": "r²SCAN", "program": "our DFT code", "energy_above_hull_meV_per_atom": 87, "magnetic_order": "ferromagnetic", "kind_of_order_is_decided_in_this_method": false}, "notes_on_the_results": {"notes": ["Within 1.5 eV of the Fermi level the density of states, per eV and atom and averaged over about 0.1 eV, is highest (2.78) at −0.80 eV. It stays above half of that from −1.28 to −0.43 eV. Within 1.5 eV of the Fermi level it is lowest (0.33) at the upper end of that range.", "The remaining notes are on the crystal's structure and ground state.", "The magnetic order is undecided, since the lowest states are too close to rank with confidence."]}, "run_times": {"this_property": ["Our DFT code, r²SCAN single point with density of states (4 atoms, 10×10×10 k-mesh, 18×18×18 k-mesh for the density of states, spin-polarised): 53 s on 4 vCPUs (AMD EPYC)."]}}